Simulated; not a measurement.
{"material": "amorphous Al₂Ge₂O₇ on 4H-SiC", "family": "amorphous insulators on GaN and silicon carbide", "design": {"channel": "4H-SiC", "host": "Ge", "guest": "Al", "share": 0.5, "nitrogen": 0}, "what": "one periodic stack of amorphous Al₂Ge₂O₇ and 4H-SiC(0001), with two interfaces", "formula": "Al20C120Ge20H24O82Si120", "method": "Quenched from the melt with the learned potential PET-MAD, and partly relaxed in r²SCAN with the channel's inner planes held. The barriers use this stack's line-up, HSE06 edges for the channel, and dielectric-dependent PBE0 edges for the vibrating glass. The channel is two mirrored halves, whose backs are capped with hydrogen and face each other across a gap.", "check_against_measurements": {"summary": "Barriers for holes were compared with 18 photoemission values from three groups, mostly of simple oxides on GaN. A change of insulator within one group's values was 0.63 eV off, against 1.03 eV for predicting no change, but among the metal oxides alone it was hardly better than predicting no change. Barriers for electrons failed the same check (1.6 eV off, no better than no change), and oxynitrides, the interface's own dipole and the other properties are unchecked.", "properties": {"barrier for holes": {"bar": "missed, with an error in a change of 0.63 eV, where 0.5 was allowed and predicting no change gives 1.03", "least_change_taken_as_resolved": "0.65 eV"}}, "failed": {"barrier for electrons": "an error in a change of 1.63 eV, against a bar of 0.50 and 1.60 for predicting no change"}}, "known_limit": "Against 12 measured cases on GaN and SiC, ten of this method's conduction edges were within about 0.8 eV, as often high as low. MgO's was about 3 eV too low, and that of an oxide of Al and Ti 1.5 eV too high. So a change in the barrier for electrons between insulators was no better than predicting none.", "caveats": ["By our own rule, a cell is partly crystallised if its cations' strongest Bragg peak is over half a perfect crystal's. Glassy ones have 0.15 to 0.4 of it, and some lie between.", "The hybrid's gaps of these glasses can miss those of real films by about 2 eV either way. Silica's is 9.9 eV against a measured 8.9 (Afanas'ev and Stesmans, 2000), and MgO's barriers on GaN are 2.3 eV for holes and 0.1 for electrons, against a measured 1.2 and 2.8 (Supardan and colleagues, 2019)."], "against_photoemission": "This very pair wasn't compared. In the check's Al₂O₃ on 4H-SiC, the insulator's conduction edge over the channel's valence edge is 0.82 eV below one group's measured value, and the barrier for holes is 0.71 eV above one group's measured value. In the check's Al₂Hf₂O₇ on 4H-SiC, the insulator's conduction edge over the channel's valence edge is 0.24 eV below one group's measured value, and the barrier for holes is 1.01 eV above one group's measured value. This design may miss by another amount.", "quench_ps": 14.1, "partly_crystallised": false, "strongest_bragg_peak_of_the_cations": 0.228, "barriers_ev": {"electrons": null, "holes": null}, "r2scan_gap_at_one_k_point_ev": 0.03, "largest_force_left_ev_angstrom": 0.102, "structure_from_learned_potential": {"lattice_angstrom": [[9.228, 5.328, 0.0], [-9.228, 5.328, 0.0], [0.0, 0.0, 46.748]], "sites_fractional": [["Si", 0.9983, 0.4994, 0.5848], ["Si", 0.1645, 0.8352, 0.586], ["Si", 0.9973, 0.9945, 0.5879], ["Si", 0.1705, 0.3344, 0.5869], ["Si", 0.3334, 0.6671, 0.5871], ["Si", 0.3316, 0.1632, 0.5872], ["Si", 0.5001, 0.5064, 0.5885], ["Si", 0.6669, 0.8349, 0.5866], ["Si", 0.4962, 0.9965, 0.5857], ["Si", 0.6655, 0.3374, 0.5862], ["Si", 0.8327, 0.6673, 0.5845], ["Si", 0.8338, 0.1685, 0.5883], ["C", 0.1667, 0.6682, 0.5732], ["C", 0.3316, 0.9993, 0.5719], ["C", 0.1653, 0.1643, 0.5737], ["C", 0.3333, 0.5008, 0.5726], ["C", 0.4994, 0.8333, 0.572], ["C", 0.4968, 0.335, 0.5741], ["C", 0.6667, 0.6674, 0.5723], ["C", 0.8342, 0.0023, 0.5736], ["C", 0.6656, 0.1678, 0.5738], ["C", 0.8318, 0.4999, 0.5713], ["C", 0.9991, 0.8321, 0.5716], ["C", 0.0017, 0.333, 0.5731], ["Si", 0.1671, 0.6672, 0.5328], ["Si", 0.3328, 0.9999, 0.5323], ["Si", 0.1663, 0.166, 0.5332], ["Si", 0.3335, 0.5001, 0.5329], ["Si", 0.4998, 0.8331, 0.5325], ["Si", 0.499, 0.3339, 0.5333], ["Si", 0.6662, 0.6666, 0.5326], ["Si", 0.8336, 0.0006, 0.5333], ["Si", 0.6666, 0.1667, 0.5331], ["Si", 0.8328, 0.4999, 0.5319], ["Si", 0.9998, 0.8333, 0.5322], ["Si", 0.0004, 0.3328, 0.5329], ["C", 0.1667, 0.5, 0.519], ["C", 0.3333, 0.8333, 0.519], ["C", 0.1667, 1.0, 0.519], ["C", 0.3333, 0.3333, 0.519], ["C", 0.5, 0.6667, 0.519], ["C", 0.5, 0.1667, 0.519], ["C", 0.6667, 0.5, 0.519], ["C", 0.8333, 0.8333, 0.519], ["C", 0.6667, 1.0, 0.519], ["C", 0.8333, 0.3333, 0.519], ["C", 0.0, 0.6667, 0.519], ["C", 0.0, 0.1667, 0.519], ["Si", 0.1667, 0.5, 0.4785], ["Si", 0.3333, 0.8333, 0.4785], ["Si", 0.1667, 1.0, 0.4785], ["Si", 0.3333, 0.3333, 0.4785], ["Si", 0.5, 0.6667, 0.4785], ["Si", 0.5, 0.1667, 0.4785], ["Si", 0.6667, 0.5, 0.4785], ["Si", 0.8333, 0.8333, 0.4785], ["Si", 0.6667, 1.0, 0.4785], ["Si", 0.8333, 0.3333, 0.4785], ["Si", 0.0, 0.6667, 0.4785], ["Si", 0.0, 0.1667, 0.4785], ["C", 0.1667, 0.6667, 0.465], ["C", 0.3333, 0.0, 0.465], ["C", 0.1667, 0.1667, 0.465], ["C", 0.3333, 0.5, 0.465], ["C", 0.5, 0.8333, 0.465], ["C", 0.5, 0.3333, 0.465], ["C", 0.6667, 0.6667, 0.465], ["C", 0.8333, 0.0, 0.465], ["C", 0.6667, 0.1667, 0.465], ["C", 0.8333, 0.5, 0.465], ["C", 0.0, 0.8333, 0.465], ["C", 0.0, 0.3333, 0.465], ["Si", 0.1667, 0.6667, 0.4246], ["Si", 0.3333, 0.0, 0.4246], ["Si", 0.1667, 0.1667, 0.4246], ["Si", 0.3333, 0.5, 0.4246], ["Si", 0.5, 0.8333, 0.4246], ["Si", 0.5, 0.3333, 0.4246], ["Si", 0.6667, 0.6667, 0.4246], ["Si", 0.8333, 0.0, 0.4246], ["Si", 0.6667, 0.1667, 0.4246], ["Si", 0.8333, 0.5, 0.4246], ["Si", 0.0, 0.8333, 0.4246], ["Si", 0.0, 0.3333, 0.4246], ["C", 1.0, 0.5, 0.4113], ["C", 0.1667, 0.8333, 0.4113], ["C", 0.0, 0.0, 0.4113], ["C", 0.1667, 0.3333, 0.4113], ["C", 0.3333, 0.6667, 0.4113], ["C", 0.3333, 0.1667, 0.4113], ["C", 0.5, 0.5, 0.4113], ["C", 0.6667, 0.8333, 0.4113], ["C", 0.5, 1.0, 0.4113], ["C", 0.6667, 0.3333, 0.4113], ["C", 0.8333, 0.6667, 0.4113], ["C", 0.8333, 0.1667, 0.4113], ["Si", 1.0, 0.5, 0.3708], ["Si", 0.1667, 0.8333, 0.3708], ["Si", 0.0, 0.0, 0.3708], ["Si", 0.1667, 0.3333, 0.3708], ["Si", 0.3333, 0.6667, 0.3708], ["Si", 0.3333, 0.1667, 0.3708], ["Si", 0.5, 0.5, 0.3708], ["Si", 0.6667, 0.8333, 0.3708], ["Si", 0.5, 1.0, 0.3708], ["Si", 0.6667, 0.3333, 0.3708], ["Si", 0.8333, 0.6667, 0.3708], ["Si", 0.8333, 0.1667, 0.3708], ["C", 0.1667, 0.6667, 0.3573], ["C", 0.3333, 0.0, 0.3573], ["C", 0.1667, 0.1667, 0.3573], ["C", 0.3333, 0.5, 0.3573], ["C", 0.5, 0.8333, 0.3573], ["C", 0.5, 0.3333, 0.3573], ["C", 0.6667, 0.6667, 0.3573], ["C", 0.8333, 0.0, 0.3573], ["C", 0.6667, 0.1667, 0.3573], ["C", 0.8333, 0.5, 0.3573], ["C", 0.0, 0.8333, 0.3573], ["C", 0.0, 0.3333, 0.3573], ["H", 0.1667, 0.6667, 0.3344], ["H", 0.3333, 0.0, 0.3344], ["H", 0.1667, 0.1667, 0.3344], ["H", 0.3333, 0.5, 0.3344], ["H", 0.5, 0.8333, 0.3344], ["H", 0.5, 0.3333, 0.3344], ["H", 0.6667, 0.6667, 0.3344], ["H", 0.8333, 0.0, 0.3344], ["H", 0.6667, 0.1667, 0.3344], ["H", 0.8333, 0.5, 0.3344], ["H", 0.0, 0.8333, 0.3344], ["H", 0.0, 0.3333, 0.3344], ["Si", 0.0045, 0.5075, 0.9997], ["Si", 0.1717, 0.8363, 0.0001], ["Si", 0.9982, 0.0073, 0.002], ["Si", 0.1756, 0.3396, 0.9997], ["Si", 0.3352, 0.667, 0.9981], ["Si", 0.3322, 0.1666, 0.0002], ["Si", 0.5031, 0.5053, 0.9988], ["Si", 0.6681, 0.8384, 0.9994], ["Si", 0.5022, 0.0075, 0.9996], ["Si", 0.677, 0.3467, 0.997], ["Si", 0.8362, 0.6752, 0.0014], ["Si", 0.8348, 0.1742, 0.0002], ["C", 0.1706, 0.6698, 0.0134], ["C", 0.3347, 0.0043, 0.0143], ["C", 0.1687, 0.1706, 0.0138], ["C", 0.3374, 0.504, 0.0139], ["C", 0.5004, 0.837, 0.0123], ["C", 0.503, 0.3359, 0.0111], ["C", 0.6678, 0.6713, 0.0134], ["C", 0.8328, 0.005, 0.0146], ["C", 0.6695, 0.1763, 0.0127], ["C", 0.8378, 0.5073, 0.0139], ["C", 0.0042, 0.8413, 0.0133], ["C", 0.006, 0.3397, 0.0123], ["Si", 0.1677, 0.667, 0.0535], ["Si", 0.3336, 0.0008, 0.054], ["Si", 0.1672, 0.1675, 0.0541], ["Si", 0.334, 0.5009, 0.0536], ["Si", 0.4997, 0.8336, 0.053], ["Si", 0.501, 0.3335, 0.0528], ["Si", 0.6662, 0.6673, 0.0536], ["Si", 0.8327, 0.0005, 0.0542], ["Si", 0.667, 0.1688, 0.0532], ["Si", 0.8337, 0.5005, 0.0538], ["Si", 0.0008, 0.8347, 0.0539], ["Si", 0.0014, 0.3348, 0.0533], ["C", 0.1667, 0.5, 0.0672], ["C", 0.3333, 0.8333, 0.0672], ["C", 0.1667, 1.0, 0.0672], ["C", 0.3333, 0.3333, 0.0672], ["C", 0.5, 0.6667, 0.0672], ["C", 0.5, 0.1667, 0.0672], ["C", 0.6667, 0.5, 0.0672], ["C", 0.8333, 0.8333, 0.0672], ["C", 0.6667, 1.0, 0.0672], ["C", 0.8333, 0.3333, 0.0672], ["C", 0.0, 0.6667, 0.0672], ["C", 0.0, 0.1667, 0.0672], ["Si", 0.1667, 0.5, 0.1077], ["Si", 0.3333, 0.8333, 0.1077], ["Si", 0.1667, 1.0, 0.1077], ["Si", 0.3333, 0.3333, 0.1077], ["Si", 0.5, 0.6667, 0.1077], ["Si", 0.5, 0.1667, 0.1077], ["Si", 0.6667, 0.5, 0.1077], ["Si", 0.8333, 0.8333, 0.1077], ["Si", 0.6667, 1.0, 0.1077], ["Si", 0.8333, 0.3333, 0.1077], ["Si", 0.0, 0.6667, 0.1077], ["Si", 0.0, 0.1667, 0.1077], ["C", 0.1667, 0.6667, 0.1212], ["C", 0.3333, 0.0, 0.1212], ["C", 0.1667, 0.1667, 0.1212], ["C", 0.3333, 0.5, 0.1212], ["C", 0.5, 0.8333, 0.1212], ["C", 0.5, 0.3333, 0.1212], ["C", 0.6667, 0.6667, 0.1212], ["C", 0.8333, 0.0, 0.1212], ["C", 0.6667, 0.1667, 0.1212], ["C", 0.8333, 0.5, 0.1212], ["C", 0.0, 0.8333, 0.1212], ["C", 0.0, 0.3333, 0.1212], ["Si", 0.1667, 0.6667, 0.1616], ["Si", 0.3333, 0.0, 0.1616], ["Si", 0.1667, 0.1667, 0.1616], ["Si", 0.3333, 0.5, 0.1616], ["Si", 0.5, 0.8333, 0.1616], ["Si", 0.5, 0.3333, 0.1616], ["Si", 0.6667, 0.6667, 0.1616], ["Si", 0.8333, 0.0, 0.1616], ["Si", 0.6667, 0.1667, 0.1616], ["Si", 0.8333, 0.5, 0.1616], ["Si", 0.0, 0.8333, 0.1616], ["Si", 0.0, 0.3333, 0.1616], ["C", 1.0, 0.5, 0.1749], ["C", 0.1667, 0.8333, 0.1749], ["C", 0.0, 0.0, 0.1749], ["C", 0.1667, 0.3333, 0.1749], ["C", 0.3333, 0.6667, 0.1749], ["C", 0.3333, 0.1667, 0.1749], ["C", 0.5, 0.5, 0.1749], ["C", 0.6667, 0.8333, 0.1749], ["C", 0.5, 1.0, 0.1749], ["C", 0.6667, 0.3333, 0.1749], ["C", 0.8333, 0.6667, 0.1749], ["C", 0.8333, 0.1667, 0.1749], ["Si", 1.0, 0.5, 0.2154], ["Si", 0.1667, 0.8333, 0.2154], ["Si", 0.0, 0.0, 0.2154], ["Si", 0.1667, 0.3333, 0.2154], ["Si", 0.3333, 0.6667, 0.2154], ["Si", 0.3333, 0.1667, 0.2154], ["Si", 0.5, 0.5, 0.2154], ["Si", 0.6667, 0.8333, 0.2154], ["Si", 0.5, 1.0, 0.2154], ["Si", 0.6667, 0.3333, 0.2154], ["Si", 0.8333, 0.6667, 0.2154], ["Si", 0.8333, 0.1667, 0.2154], ["C", 0.1667, 0.6667, 0.2289], ["C", 0.3333, 0.0, 0.2289], ["C", 0.1667, 0.1667, 0.2289], ["C", 0.3333, 0.5, 0.2289], ["C", 0.5, 0.8333, 0.2289], ["C", 0.5, 0.3333, 0.2289], ["C", 0.6667, 0.6667, 0.2289], ["C", 0.8333, 0.0, 0.2289], ["C", 0.6667, 0.1667, 0.2289], ["C", 0.8333, 0.5, 0.2289], ["C", 0.0, 0.8333, 0.2289], ["C", 0.0, 0.3333, 0.2289], ["H", 0.1667, 0.6667, 0.2518], ["H", 0.3333, 0.0, 0.2518], ["H", 0.1667, 0.1667, 0.2518], ["H", 0.3333, 0.5, 0.2518], ["H", 0.5, 0.8333, 0.2518], ["H", 0.5, 0.3333, 0.2518], ["H", 0.6667, 0.6667, 0.2518], ["H", 0.8333, 0.0, 0.2518], ["H", 0.6667, 0.1667, 0.2518], ["H", 0.8333, 0.5, 0.2518], ["H", 0.0, 0.8333, 0.2518], ["H", 0.0, 0.3333, 0.2518], ["O", 0.9303, 0.3446, 0.8878], ["O", 0.8594, 0.0973, 0.6804], ["O", 0.5239, 0.7858, 0.6698], ["Ge", 0.3797, 0.9971, 0.6955], ["Al", 0.107, 0.2923, 0.839], ["Ge", 0.0094, 0.8217, 0.9035], ["O", 0.745, 0.6486, 0.8096], ["O", 0.9985, 0.3618, 0.8298], ["Ge", 0.727, 0.8485, 0.7579], ["O", 0.9826, 0.4953, 0.6191], ["O", 0.9923, 0.882, 0.8301], ["O", 0.3834, 0.506, 0.9081], ["Al", 0.5342, 0.0243, 0.7534], ["Al", 0.5616, 0.6027, 0.8083], ["O", 0.4244, 0.0177, 0.8557], ["O", 0.3296, 0.6407, 0.9637], ["O", 0.4765, 0.9844, 0.6202], ["Ge", 0.3564, 0.4751, 0.7139], ["O", 0.2396, 0.8455, 0.8185], ["O", 0.3022, 0.1385, 0.9636], ["O", 0.553, 0.9659, 0.8208], ["O", 0.4182, 0.1747, 0.8126], ["O", 0.8243, 0.3694, 0.6671], ["O", 0.9772, 0.1253, 0.8613], ["Al", 0.8685, 0.23, 0.6578], ["O", 0.7141, 0.8736, 0.721], ["O", 0.1441, 0.2291, 0.9156], ["Al", 0.358, 0.511, 0.9461], ["Al", 0.3994, 0.5945, 0.8707], ["Al", 0.9906, 0.8188, 0.6428], ["O", 0.6747, 0.3641, 0.6208], ["O", 0.9917, 0.9638, 0.6214], ["O", 0.157, 0.1812, 0.6743], ["Ge", 0.8605, 0.1583, 0.8867], ["O", 0.2036, 0.3342, 0.9647], ["O", 0.8305, 0.1698, 0.966], ["Al", 0.5005, 0.6879, 0.6382], ["Ge", 0.352, 0.0103, 0.6405], ["Al", 0.8049, 0.5215, 0.8106], ["O", 0.4575, 0.4416, 0.7898], ["O", 0.7073, 0.3864, 0.9619], ["O", 0.9884, 0.0332, 0.9661], ["Ge", 0.3372, 0.2654, 0.7988], ["Ge", 0.9078, 0.7092, 0.7242], ["Al", 0.1824, 0.7904, 0.7823], ["O", 0.5851, 0.7522, 0.7857], ["O", 0.3452, 0.4841, 0.6754], ["O", 0.9588, 0.6374, 0.662], ["O", 0.8452, 0.684, 0.9666], ["O", 0.931, 0.6401, 0.9159], ["O", 0.1745, 0.2261, 0.8139], ["O", 0.836, 0.1786, 0.6224], ["O", 0.793, 0.5112, 0.7231], ["Ge", 0.9849, 0.0433, 0.6885], ["Ge", 0.3253, 0.0438, 0.8823], ["O", 0.1924, 0.4036, 0.7327], ["O", 0.3352, 0.2087, 0.879], ["Ge", 0.9391, 0.441, 0.8552], ["O", 0.1102, 0.5945, 0.708], ["O", 0.9497, 0.8767, 0.675], ["O", 0.0892, 0.8856, 0.7698], ["O", 0.8455, 0.664, 0.62], ["Ge", 0.5446, 0.8088, 0.7052], ["Ge", 0.5431, 0.9392, 0.8593], ["O", 0.1854, 0.3319, 0.6213], ["Al", 0.0828, 0.7708, 0.8393], ["Ge", 0.1939, 0.3428, 0.6583], ["Ge", 0.1042, 0.5048, 0.7396], ["Al", 0.4341, 0.2436, 0.7376], ["O", 0.3809, 0.9521, 0.7749], ["O", 0.8084, 0.7333, 0.7552], ["O", 0.4409, 0.6548, 0.7257], ["O", 0.4562, 0.3908, 0.7191], ["O", 0.853, 0.9399, 0.7873], ["O", 0.5029, 0.5324, 0.6226], ["Ge", 0.1481, 0.1349, 0.9444], ["Ge", 0.7713, 0.3805, 0.7482], ["O", 0.8713, 0.8319, 0.8851], ["O", 0.3344, 0.1474, 0.622], ["O", 0.6542, 0.8249, 0.6204], ["O", 0.5883, 0.2141, 0.7419], ["O", 0.4886, 0.0179, 0.9657], ["O", 0.7817, 0.4291, 0.8424], ["Al", 0.1524, 0.0308, 0.7456], ["O", 0.1871, 0.8394, 0.9659], ["O", 0.4828, 0.9372, 0.7171], ["O", 0.4979, 0.5988, 0.842], ["O", 0.6864, 0.8557, 0.965], ["O", 0.1189, 0.9673, 0.9263], ["O", 0.3111, 0.0637, 0.722], ["O", 0.237, 0.4101, 0.864], ["O", 0.4992, 0.5082, 0.9644], ["Al", 0.6834, 0.9306, 0.8039], ["O", 0.1635, 0.8523, 0.6212], ["O", 0.0558, 0.6243, 0.8605], ["O", 0.1688, 0.6399, 0.7649], ["O", 0.9222, 0.3579, 0.7436], ["O", 0.9998, 0.5185, 0.9645], ["Al", 0.4067, 0.0073, 0.8142], ["O", 0.4436, 0.7754, 0.8762], ["Ge", 0.8354, 0.4942, 0.6379], ["Al", 0.8123, 0.0172, 0.9496], ["Al", 0.3303, 0.9836, 0.9478], ["O", 0.0536, 0.3799, 0.6658], ["O", 0.3416, 0.6665, 0.6213], ["Al", 0.9124, 0.8017, 0.7928], ["O", 0.2902, 0.1919, 0.7626], ["O", 0.9868, 0.6748, 0.8041], ["O", 0.8454, 0.0464, 0.9142], ["O", 0.6852, 0.093, 0.8745], ["O", 0.2516, 0.8853, 0.6702], ["O", 0.0229, 0.0366, 0.7248], ["O", 0.1454, 0.8846, 0.8752], ["Al", 0.2817, 0.3269, 0.8916], ["Al", 0.0065, 0.5138, 0.6787], ["O", 0.731, 0.9053, 0.84], ["Ge", 0.8931, 0.9289, 0.8532], ["Ge", 0.8676, 0.5507, 0.9493], ["O", 0.389, 0.0124, 0.9133], ["O", 0.6725, 0.0022, 0.7677], ["O", 0.4809, 0.1225, 0.6693], ["O", 0.7388, 0.4015, 0.7827]]}, "structure_after_r2scan": {"lattice_angstrom": [[9.228, 5.328, 0.0], [-9.228, 5.328, 0.0], [0.0, 0.0, 46.748]], "sites_fractional": [["Si", 0.998, 0.4968, 0.585], ["Si", 0.1643, 0.8332, 0.5859], ["Si", 0.9971, 0.9927, 0.5879], ["Si", 0.17, 0.3314, 0.5873], ["Si", 0.3328, 0.6654, 0.587], ["Si", 0.3318, 0.1613, 0.5877], ["Si", 0.5002, 0.5043, 0.5886], ["Si", 0.6669, 0.8336, 0.5867], ["Si", 0.4965, 0.9951, 0.5861], ["Si", 0.6652, 0.3354, 0.5862], ["Si", 0.8325, 0.6645, 0.5846], ["Si", 0.834, 0.1663, 0.5884], ["C", 0.1652, 0.6652, 0.5732], ["C", 0.3311, 0.9971, 0.5721], ["C", 0.1644, 0.1612, 0.5739], ["C", 0.3316, 0.4972, 0.5727], ["C", 0.4981, 0.8311, 0.5721], ["C", 0.4954, 0.332, 0.5742], ["C", 0.666, 0.6649, 0.5725], ["C", 0.8329, 0.9994, 0.5735], ["C", 0.6646, 0.1651, 0.574], ["C", 0.831, 0.4971, 0.5713], ["C", 0.9978, 0.8289, 0.5715], ["C", 0.001, 0.33, 0.5733], ["Si", 0.1672, 0.6672, 0.5327], ["Si", 0.3332, 0.9999, 0.5324], ["Si", 0.1666, 0.166, 0.5332], ["Si", 0.3337, 0.5, 0.5328], ["Si", 0.5002, 0.8333, 0.5325], ["Si", 0.4991, 0.3338, 0.5333], ["Si", 0.6666, 0.6666, 0.5326], ["Si", 0.8339, 0.0005, 0.5331], ["Si", 0.6669, 0.1667, 0.5331], ["Si", 0.8331, 0.4999, 0.5319], ["Si", 0.0, 0.8334, 0.5321], ["Si", 0.0008, 0.3327, 0.5329], ["C", 0.1667, 0.5, 0.519], ["C", 0.3333, 0.8333, 0.519], ["C", 0.1667, 1.0, 0.519], ["C", 0.3333, 0.3333, 0.519], ["C", 0.5, 0.6667, 0.519], ["C", 0.5, 0.1667, 0.519], ["C", 0.6667, 0.5, 0.519], ["C", 0.8333, 0.8333, 0.519], ["C", 0.6667, 1.0, 0.519], ["C", 0.8333, 0.3333, 0.519], ["C", 0.0, 0.6667, 0.519], ["C", 0.0, 0.1667, 0.519], ["Si", 0.1667, 0.5, 0.4785], ["Si", 0.3333, 0.8333, 0.4785], ["Si", 0.1667, 1.0, 0.4785], ["Si", 0.3333, 0.3333, 0.4785], ["Si", 0.5, 0.6667, 0.4785], ["Si", 0.5, 0.1667, 0.4785], ["Si", 0.6667, 0.5, 0.4785], ["Si", 0.8333, 0.8333, 0.4785], ["Si", 0.6667, 1.0, 0.4785], ["Si", 0.8333, 0.3333, 0.4785], ["Si", 0.0, 0.6667, 0.4785], ["Si", 0.0, 0.1667, 0.4785], ["C", 0.1667, 0.6667, 0.465], ["C", 0.3333, 0.0, 0.465], ["C", 0.1667, 0.1667, 0.465], ["C", 0.3333, 0.5, 0.465], ["C", 0.5, 0.8333, 0.465], ["C", 0.5, 0.3333, 0.465], ["C", 0.6667, 0.6667, 0.465], ["C", 0.8333, 0.0, 0.465], ["C", 0.6667, 0.1667, 0.465], ["C", 0.8333, 0.5, 0.465], ["C", 0.0, 0.8333, 0.465], ["C", 0.0, 0.3333, 0.465], ["Si", 0.1667, 0.6667, 0.4246], ["Si", 0.3333, 0.0, 0.4246], ["Si", 0.1667, 0.1667, 0.4246], ["Si", 0.3333, 0.5, 0.4246], ["Si", 0.5, 0.8333, 0.4246], ["Si", 0.5, 0.3333, 0.4246], ["Si", 0.6667, 0.6667, 0.4246], ["Si", 0.8333, 0.0, 0.4246], ["Si", 0.6667, 0.1667, 0.4246], ["Si", 0.8333, 0.5, 0.4246], ["Si", 0.0, 0.8333, 0.4246], ["Si", 0.0, 0.3333, 0.4246], ["C", 1.0, 0.5, 0.4113], ["C", 0.1667, 0.8333, 0.4113], ["C", 0.0, 0.0, 0.4113], ["C", 0.1667, 0.3333, 0.4113], ["C", 0.3333, 0.6667, 0.4113], ["C", 0.3333, 0.1667, 0.4113], ["C", 0.5, 0.5, 0.4113], ["C", 0.6667, 0.8333, 0.4113], ["C", 0.5, 1.0, 0.4113], ["C", 0.6667, 0.3333, 0.4113], ["C", 0.8333, 0.6667, 0.4113], ["C", 0.8333, 0.1667, 0.4113], ["Si", 1.0, 0.5, 0.3708], ["Si", 0.1667, 0.8333, 0.3708], ["Si", 0.0, 0.0, 0.3708], ["Si", 0.1667, 0.3333, 0.3708], ["Si", 0.3333, 0.6667, 0.3708], ["Si", 0.3333, 0.1667, 0.3708], ["Si", 0.5, 0.5, 0.3708], ["Si", 0.6667, 0.8333, 0.3708], ["Si", 0.5, 1.0, 0.3708], ["Si", 0.6667, 0.3333, 0.3708], ["Si", 0.8333, 0.6667, 0.3708], ["Si", 0.8333, 0.1667, 0.3708], ["C", 0.1667, 0.6667, 0.3573], ["C", 0.3333, 0.0, 0.3573], ["C", 0.1667, 0.1667, 0.3573], ["C", 0.3333, 0.5, 0.3573], ["C", 0.5, 0.8333, 0.3573], ["C", 0.5, 0.3333, 0.3573], ["C", 0.6667, 0.6667, 0.3573], ["C", 0.8333, 0.0, 0.3573], ["C", 0.6667, 0.1667, 0.3573], ["C", 0.8333, 0.5, 0.3573], ["C", 0.0, 0.8333, 0.3573], ["C", 0.0, 0.3333, 0.3573], ["H", 0.1667, 0.6667, 0.3344], ["H", 0.3333, 0.0, 0.3344], ["H", 0.1667, 0.1667, 0.3344], ["H", 0.3333, 0.5, 0.3344], ["H", 0.5, 0.8333, 0.3344], ["H", 0.5, 0.3333, 0.3344], ["H", 0.6667, 0.6667, 0.3344], ["H", 0.8333, 0.0, 0.3344], ["H", 0.6667, 0.1667, 0.3344], ["H", 0.8333, 0.5, 0.3344], ["H", 0.0, 0.8333, 0.3344], ["H", 0.0, 0.3333, 0.3344], ["Si", 0.0026, 0.5034, 1.0], ["Si", 0.1706, 0.8319, 0.0003], ["Si", 0.9966, 0.0034, 0.0023], ["Si", 0.1738, 0.3388, 0.9992], ["Si", 0.335, 0.665, 0.9981], ["Si", 0.328, 0.1617, 0.9996], ["Si", 0.5016, 0.5028, 0.9986], ["Si", 0.6663, 0.8348, 0.9999], ["Si", 0.5028, 0.0047, 0.0001], ["Si", 0.6736, 0.3413, 0.9977], ["Si", 0.8349, 0.6715, 0.0011], ["Si", 0.8342, 0.1711, 0.0002], ["C", 0.1688, 0.6656, 0.0135], ["C", 0.3336, 0.0013, 0.0142], ["C", 0.1667, 0.1681, 0.0134], ["C", 0.3363, 0.5016, 0.0142], ["C", 0.499, 0.8342, 0.0128], ["C", 0.4993, 0.3313, 0.0108], ["C", 0.6667, 0.6677, 0.0134], ["C", 0.8314, 0.0017, 0.0147], ["C", 0.6685, 0.1727, 0.0131], ["C", 0.8351, 0.5034, 0.014], ["C", 0.0029, 0.8376, 0.0133], ["C", 0.0036, 0.3362, 0.0126], ["Si", 0.1677, 0.6664, 0.0536], ["Si", 0.3337, 0.0006, 0.0539], ["Si", 0.1673, 0.1675, 0.0538], ["Si", 0.3341, 0.501, 0.0536], ["Si", 0.4996, 0.8331, 0.0532], ["Si", 0.5001, 0.3327, 0.0527], ["Si", 0.6663, 0.6669, 0.0536], ["Si", 0.8328, 0.0004, 0.0543], ["Si", 0.6673, 0.1685, 0.0534], ["Si", 0.8336, 0.5002, 0.0538], ["Si", 0.0009, 0.8342, 0.0538], ["Si", 0.0014, 0.3344, 0.0533], ["C", 0.1667, 0.5, 0.0672], ["C", 0.3333, 0.8333, 0.0672], ["C", 0.1667, 1.0, 0.0672], ["C", 0.3333, 0.3333, 0.0672], ["C", 0.5, 0.6667, 0.0672], ["C", 0.5, 0.1667, 0.0672], ["C", 0.6667, 0.5, 0.0672], ["C", 0.8333, 0.8333, 0.0672], ["C", 0.6667, 1.0, 0.0672], ["C", 0.8333, 0.3333, 0.0672], ["C", 0.0, 0.6667, 0.0672], ["C", 0.0, 0.1667, 0.0672], ["Si", 0.1667, 0.5, 0.1077], ["Si", 0.3333, 0.8333, 0.1077], ["Si", 0.1667, 1.0, 0.1077], ["Si", 0.3333, 0.3333, 0.1077], ["Si", 0.5, 0.6667, 0.1077], ["Si", 0.5, 0.1667, 0.1077], ["Si", 0.6667, 0.5, 0.1077], ["Si", 0.8333, 0.8333, 0.1077], ["Si", 0.6667, 1.0, 0.1077], ["Si", 0.8333, 0.3333, 0.1077], ["Si", 0.0, 0.6667, 0.1077], ["Si", 0.0, 0.1667, 0.1077], ["C", 0.1667, 0.6667, 0.1212], ["C", 0.3333, 0.0, 0.1212], ["C", 0.1667, 0.1667, 0.1212], ["C", 0.3333, 0.5, 0.1212], ["C", 0.5, 0.8333, 0.1212], ["C", 0.5, 0.3333, 0.1212], ["C", 0.6667, 0.6667, 0.1212], ["C", 0.8333, 0.0, 0.1212], ["C", 0.6667, 0.1667, 0.1212], ["C", 0.8333, 0.5, 0.1212], ["C", 0.0, 0.8333, 0.1212], ["C", 0.0, 0.3333, 0.1212], ["Si", 0.1667, 0.6667, 0.1616], ["Si", 0.3333, 0.0, 0.1616], ["Si", 0.1667, 0.1667, 0.1616], ["Si", 0.3333, 0.5, 0.1616], ["Si", 0.5, 0.8333, 0.1616], ["Si", 0.5, 0.3333, 0.1616], ["Si", 0.6667, 0.6667, 0.1616], ["Si", 0.8333, 0.0, 0.1616], ["Si", 0.6667, 0.1667, 0.1616], ["Si", 0.8333, 0.5, 0.1616], ["Si", 0.0, 0.8333, 0.1616], ["Si", 0.0, 0.3333, 0.1616], ["C", 1.0, 0.5, 0.1749], ["C", 0.1667, 0.8333, 0.1749], ["C", 0.0, 0.0, 0.1749], ["C", 0.1667, 0.3333, 0.1749], ["C", 0.3333, 0.6667, 0.1749], ["C", 0.3333, 0.1667, 0.1749], ["C", 0.5, 0.5, 0.1749], ["C", 0.6667, 0.8333, 0.1749], ["C", 0.5, 1.0, 0.1749], ["C", 0.6667, 0.3333, 0.1749], ["C", 0.8333, 0.6667, 0.1749], ["C", 0.8333, 0.1667, 0.1749], ["Si", 1.0, 0.5, 0.2154], ["Si", 0.1667, 0.8333, 0.2154], ["Si", 0.0, 0.0, 0.2154], ["Si", 0.1667, 0.3333, 0.2154], ["Si", 0.3333, 0.6667, 0.2154], ["Si", 0.3333, 0.1667, 0.2154], ["Si", 0.5, 0.5, 0.2154], ["Si", 0.6667, 0.8333, 0.2154], ["Si", 0.5, 1.0, 0.2154], ["Si", 0.6667, 0.3333, 0.2154], ["Si", 0.8333, 0.6667, 0.2154], ["Si", 0.8333, 0.1667, 0.2154], ["C", 0.1667, 0.6667, 0.2289], ["C", 0.3333, 0.0, 0.2289], ["C", 0.1667, 0.1667, 0.2289], ["C", 0.3333, 0.5, 0.2289], ["C", 0.5, 0.8333, 0.2289], ["C", 0.5, 0.3333, 0.2289], ["C", 0.6667, 0.6667, 0.2289], ["C", 0.8333, 0.0, 0.2289], ["C", 0.6667, 0.1667, 0.2289], ["C", 0.8333, 0.5, 0.2289], ["C", 0.0, 0.8333, 0.2289], ["C", 0.0, 0.3333, 0.2289], ["H", 0.1667, 0.6667, 0.2518], ["H", 0.3333, 0.0, 0.2518], ["H", 0.1667, 0.1667, 0.2518], ["H", 0.3333, 0.5, 0.2518], ["H", 0.5, 0.8333, 0.2518], ["H", 0.5, 0.3333, 0.2518], ["H", 0.6667, 0.6667, 0.2518], ["H", 0.8333, 0.0, 0.2518], ["H", 0.6667, 0.1667, 0.2518], ["H", 0.8333, 0.5, 0.2518], ["H", 0.0, 0.8333, 0.2518], ["H", 0.0, 0.3333, 0.2518], ["O", 0.9133, 0.3131, 0.8885], ["O", 0.8495, 0.0817, 0.6811], ["O", 0.5134, 0.763, 0.6704], ["Ge", 0.3665, 0.9717, 0.6957], ["Al", 0.0902, 0.2629, 0.8399], ["Ge", 0.9863, 0.7854, 0.902], ["O", 0.7219, 0.6103, 0.8103], ["O", 0.9819, 0.3328, 0.8308], ["Ge", 0.702, 0.8095, 0.7584], ["O", 0.98, 0.4878, 0.6193], ["O", 0.9718, 0.8481, 0.8295], ["O", 0.3698, 0.4826, 0.9086], ["Al", 0.5108, 0.9864, 0.754], ["Al", 0.5389, 0.5652, 0.809], ["O", 0.4039, 0.9836, 0.8559], ["O", 0.3331, 0.6421, 0.9638], ["O", 0.4745, 0.9797, 0.6206], ["Ge", 0.3388, 0.4435, 0.7153], ["O", 0.2165, 0.8097, 0.8185], ["O", 0.2918, 0.1207, 0.9627], ["O", 0.5299, 0.9283, 0.821], ["O", 0.3938, 0.1362, 0.8134], ["O", 0.8188, 0.3558, 0.6668], ["O", 0.9597, 0.0937, 0.8615], ["Al", 0.862, 0.2156, 0.6582], ["O", 0.6957, 0.8389, 0.7213], ["O", 0.1323, 0.2036, 0.9172], ["Al", 0.3489, 0.501, 0.9469], ["Al", 0.3818, 0.5646, 0.8716], ["Al", 0.9871, 0.8106, 0.6421], ["O", 0.6721, 0.3596, 0.6209], ["O", 0.9887, 0.9579, 0.6213], ["O", 0.145, 0.1607, 0.6744], ["Ge", 0.8428, 0.1272, 0.8867], ["O", 0.2011, 0.3421, 0.9649], ["O", 0.8283, 0.1622, 0.966], ["Al", 0.4992, 0.6834, 0.6373], ["Ge", 0.347, 0.001, 0.6407], ["Al", 0.7827, 0.4844, 0.8119], ["O", 0.4361, 0.4036, 0.7906], ["O", 0.6996, 0.3733, 0.9625], ["O", 0.9819, 0.0208, 0.9663], ["Ge", 0.3141, 0.2278, 0.7995], ["Ge", 0.8602, 0.6611, 0.7232], ["Al", 0.1599, 0.7522, 0.7825], ["O", 0.5614, 0.7135, 0.7863], ["O", 0.3362, 0.4579, 0.6772], ["O", 0.9555, 0.6249, 0.6625], ["O", 0.8433, 0.674, 0.9663], ["O", 0.9084, 0.6066, 0.9151], ["O", 0.1534, 0.192, 0.8149], ["O", 0.8348, 0.1699, 0.6225], ["O", 0.7663, 0.4655, 0.7249], ["Ge", 0.9729, 0.0239, 0.6888], ["Ge", 0.3063, 0.0142, 0.8821], ["O", 0.1721, 0.3705, 0.7331], ["O", 0.3177, 0.1801, 0.8799], ["Ge", 0.9216, 0.4106, 0.8563], ["O", 0.0857, 0.5656, 0.7103], ["O", 0.9407, 0.8612, 0.6741], ["O", 0.0636, 0.8427, 0.7687], ["O", 0.8454, 0.6577, 0.6201], ["Ge", 0.5259, 0.7773, 0.7059], ["Ge", 0.5244, 0.9077, 0.8595], ["O", 0.1848, 0.3254, 0.6217], ["Al", 0.0611, 0.737, 0.8393], ["Ge", 0.1863, 0.3243, 0.6588], ["Ge", 0.0818, 0.4686, 0.7408], ["Al", 0.4128, 0.2083, 0.7388], ["O", 0.3572, 0.9135, 0.7752], ["O", 0.7769, 0.6879, 0.7559], ["O", 0.4216, 0.6249, 0.7267], ["O", 0.4392, 0.3609, 0.7219], ["O", 0.8299, 0.9002, 0.7872], ["O", 0.502, 0.5286, 0.6227], ["Ge", 0.1309, 0.0906, 0.9424], ["Ge", 0.7492, 0.3382, 0.7503], ["O", 0.8487, 0.7966, 0.8838], ["O", 0.3332, 0.1417, 0.6226], ["O", 0.6528, 0.8233, 0.6205], ["O", 0.5655, 0.1759, 0.7435], ["O", 0.4944, 0.0153, 0.966], ["O", 0.7624, 0.3977, 0.8443], ["Al", 0.1308, 0.9939, 0.7458], ["O", 0.1882, 0.8312, 0.9663], ["O", 0.4647, 0.906, 0.7174], ["O", 0.4773, 0.566, 0.8426], ["O", 0.6807, 0.8481, 0.9656], ["O", 0.0888, 0.9264, 0.9257], ["O", 0.292, 0.0299, 0.7226], ["O", 0.2196, 0.38, 0.8651], ["O", 0.4964, 0.5049, 0.9643], ["Al", 0.6599, 0.8928, 0.8041], ["O", 0.1603, 0.8481, 0.6211], ["O", 0.036, 0.5948, 0.8616], ["O", 0.1485, 0.5982, 0.7671], ["O", 0.9018, 0.3192, 0.7455], ["O", 0.9947, 0.5103, 0.9649], ["Al", 0.3841, 0.9697, 0.8144], ["O", 0.4253, 0.7451, 0.8768], ["Ge", 0.8331, 0.4851, 0.6381], ["Al", 0.8071, 0.0077, 0.9502], ["Al", 0.3349, 0.9695, 0.9487], ["O", 0.0479, 0.3646, 0.6663], ["O", 0.3397, 0.6626, 0.6212], ["Al", 0.8886, 0.7618, 0.7928], ["O", 0.267, 0.1529, 0.7635], ["O", 0.9635, 0.6376, 0.8046], ["O", 0.8346, 0.0204, 0.9146], ["O", 0.6665, 0.0606, 0.8749], ["O", 0.2466, 0.863, 0.6692], ["O", 0.0072, 0.0089, 0.725], ["O", 0.126, 0.8561, 0.8746], ["Al", 0.2684, 0.3016, 0.893], ["Al", 1.0, 0.498, 0.6788], ["O", 0.7123, 0.8737, 0.8399], ["Ge", 0.8752, 0.8985, 0.8525], ["Ge", 0.8575, 0.5341, 0.9498], ["O", 0.3695, 0.9846, 0.9133], ["O", 0.6482, 0.9624, 0.7679], ["O", 0.4677, 0.1076, 0.671], ["O", 0.7183, 0.3593, 0.7849]]}, "definitions": "The barrier for holes is the channel's valence edge less the insulator's, and that for electrons is the insulator's conduction edge less the channel's. By our own rule, the glass's valence edge passes over one filled level for every 20 anions, which in oxides usually puts it 0.2 to 0.7 eV under the highest, and with nitrogen can put it further. Its conduction edge passes over up to as many empty levels that are spread over fewer than ten atoms.", "notes_on_the_results": {"why_null": "Most of this design's stacks have no gap, so charge can cross their interfaces and pin the line-up. The mean barriers are left null, as are those of each stack with no gap."}, "run_times": ["r²SCAN and HSE06 on the channel's crystal (8 atoms): 8 s on 16 vCPUs (Intel Xeon).", "melt, quench and vibrations of the glass with PET-MAD, 6 runs (121 atoms): 3,716 to 3,879 s each on 4 vCPUs (AMD EPYC).", "r²SCAN relaxation of the glass in the DFT code, 6 runs (121 atoms): 170 to 587 s each on 16 vCPUs (AMD EPYC, Intel Xeon).", "levels of the glass in the DFT code, once with HSE06 and twice with dielectric-dependent PBE0, 6 runs (121 atoms): 421 to 585 s each on 16 vCPUs (AMD EPYC, Intel Xeon).", "melt and quench of the insulator on the channel with PET-MAD, 10 runs (290 atoms): 1,272 to 2,353 s each on 16 vCPUs (AMD EPYC).", "r²SCAN relaxation of the stack in the DFT code, 10 runs (386 atoms): 254 to 558 s each on 16 vCPUs (AMD EPYC, Intel Xeon)."]}